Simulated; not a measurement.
{"material": "amorphous B₀.₈Ti₀.₂O₁.₆ on 4H-SiC", "family": "amorphous insulators on GaN and silicon carbide", "design": {"channel": "4H-SiC", "host": "B", "guest": "Ti", "share": 0.2, "nitrogen": 0}, "what": "one periodic stack of amorphous B₀.₈Ti₀.₂O₁.₆ and 4H-SiC(0001), with two interfaces", "formula": "Ti9B36C120H24O84Si120", "method": "Quenched from the melt with the learned potential PET-MAD, and partly relaxed in r²SCAN with the channel's inner planes held. The barriers use this stack's line-up, HSE06 edges for the channel, and dielectric-dependent PBE0 edges for the vibrating glass. The channel is two mirrored halves, whose backs are capped with hydrogen and face each other across a gap.", "check_against_measurements": {"summary": "Barriers for holes were compared with 18 photoemission values from three groups, mostly of simple oxides on GaN. A change of insulator within one group's values was 0.63 eV off, against 1.03 eV for predicting no change, but among the metal oxides alone it was hardly better than predicting no change. Barriers for electrons failed the same check (1.6 eV off, no better than no change), and oxynitrides, the interface's own dipole and the other properties are unchecked.", "properties": {"barrier for holes": {"bar": "missed, with an error in a change of 0.63 eV, where 0.5 was allowed and predicting no change gives 1.03", "least_change_taken_as_resolved": "0.65 eV"}}, "failed": {"barrier for electrons": "an error in a change of 1.63 eV, against a bar of 0.50 and 1.60 for predicting no change"}}, "known_limit": "Against 12 measured cases on GaN and SiC, ten of this method's conduction edges were within about 0.8 eV, as often high as low. MgO's was about 3 eV too low, and that of an oxide of Al and Ti 1.5 eV too high. So a change in the barrier for electrons between insulators was no better than predicting none.", "caveats": ["By our own rule, a cell is partly crystallised if its cations' strongest Bragg peak is over half a perfect crystal's. Glassy ones have 0.15 to 0.4 of it, and some lie between.", "The hybrid's gaps of these glasses can miss those of real films by about 2 eV either way. Silica's is 9.9 eV against a measured 8.9 (Afanas'ev and Stesmans, 2000), and MgO's barriers on GaN are 2.3 eV for holes and 0.1 for electrons, against a measured 1.2 and 2.8 (Supardan and colleagues, 2019)."], "quench_ps": 13.8, "partly_crystallised": false, "strongest_bragg_peak_of_the_cations": 0.192, "barriers_ev": {"electrons": 0.65, "holes": 3.604}, "r2scan_gap_at_one_k_point_ev": 1.956, "largest_force_left_ev_angstrom": 0.345, "structure_from_learned_potential": {"lattice_angstrom": [[9.228, 5.328, 0.0], [-9.228, 5.328, 0.0], [0.0, 0.0, 46.978]], "sites_fractional": [["Si", 0.0027, 0.5005, 0.5831], ["Si", 0.1646, 0.834, 0.5818], ["Si", 0.9962, 0.999, 0.5835], ["Si", 0.1641, 0.3392, 0.5836], ["Si", 0.3403, 0.6714, 0.5831], ["Si", 0.3313, 0.1662, 0.5852], ["Si", 0.5002, 0.5017, 0.5824], ["Si", 0.6592, 0.8332, 0.5832], ["Si", 0.4983, 0.001, 0.5822], ["Si", 0.6658, 0.3347, 0.5833], ["Si", 0.8347, 0.6779, 0.5845], ["Si", 0.8301, 0.1705, 0.5845], ["C", 0.1693, 0.6676, 0.5703], ["C", 0.3318, 0.0023, 0.57], ["C", 0.1649, 0.1692, 0.5721], ["C", 0.3331, 0.5011, 0.5696], ["C", 0.499, 0.8365, 0.5684], ["C", 0.4977, 0.3324, 0.5706], ["C", 0.6663, 0.6692, 0.5698], ["C", 0.8299, 0.0015, 0.5712], ["C", 0.6653, 0.1687, 0.5696], ["C", 0.8353, 0.5065, 0.5721], ["C", 0.9997, 0.8364, 0.569], ["C", 0.9972, 0.3331, 0.5693], ["Si", 0.1674, 0.6666, 0.5299], ["Si", 0.3332, 0.0008, 0.5298], ["Si", 0.1664, 0.1671, 0.5306], ["Si", 0.3331, 0.5002, 0.5297], ["Si", 0.4999, 0.8338, 0.5291], ["Si", 0.4992, 0.3325, 0.5301], ["Si", 0.6668, 0.6673, 0.5298], ["Si", 0.8324, 0.0004, 0.5304], ["Si", 0.6667, 0.1669, 0.5297], ["Si", 0.8338, 0.5016, 0.5305], ["Si", 0.9995, 0.8336, 0.5294], ["Si", 0.9992, 0.3329, 0.5296], ["C", 0.1667, 0.5, 0.5165], ["C", 0.3333, 0.8333, 0.5165], ["C", 0.1667, 1.0, 0.5165], ["C", 0.3333, 0.3333, 0.5165], ["C", 0.5, 0.6667, 0.5165], ["C", 0.5, 0.1667, 0.5165], ["C", 0.6667, 0.5, 0.5165], ["C", 0.8333, 0.8333, 0.5165], ["C", 0.6667, 1.0, 0.5165], ["C", 0.8333, 0.3333, 0.5165], ["C", 0.0, 0.6667, 0.5165], ["C", 0.0, 0.1667, 0.5165], ["Si", 0.1667, 0.5, 0.4762], ["Si", 0.3333, 0.8333, 0.4762], ["Si", 0.1667, 1.0, 0.4762], ["Si", 0.3333, 0.3333, 0.4762], ["Si", 0.5, 0.6667, 0.4762], ["Si", 0.5, 0.1667, 0.4762], ["Si", 0.6667, 0.5, 0.4762], ["Si", 0.8333, 0.8333, 0.4762], ["Si", 0.6667, 1.0, 0.4762], ["Si", 0.8333, 0.3333, 0.4762], ["Si", 0.0, 0.6667, 0.4762], ["Si", 0.0, 0.1667, 0.4762], ["C", 0.1667, 0.6667, 0.4627], ["C", 0.3333, 0.0, 0.4627], ["C", 0.1667, 0.1667, 0.4627], ["C", 0.3333, 0.5, 0.4627], ["C", 0.5, 0.8333, 0.4627], ["C", 0.5, 0.3333, 0.4627], ["C", 0.6667, 0.6667, 0.4627], ["C", 0.8333, 0.0, 0.4627], ["C", 0.6667, 0.1667, 0.4627], ["C", 0.8333, 0.5, 0.4627], ["C", 0.0, 0.8333, 0.4627], ["C", 0.0, 0.3333, 0.4627], ["Si", 0.1667, 0.6667, 0.4225], ["Si", 0.3333, 0.0, 0.4225], ["Si", 0.1667, 0.1667, 0.4225], ["Si", 0.3333, 0.5, 0.4225], ["Si", 0.5, 0.8333, 0.4225], ["Si", 0.5, 0.3333, 0.4225], ["Si", 0.6667, 0.6667, 0.4225], ["Si", 0.8333, 0.0, 0.4225], ["Si", 0.6667, 0.1667, 0.4225], ["Si", 0.8333, 0.5, 0.4225], ["Si", 0.0, 0.8333, 0.4225], ["Si", 0.0, 0.3333, 0.4225], ["C", 1.0, 0.5, 0.4093], ["C", 0.1667, 0.8333, 0.4093], ["C", 0.0, 0.0, 0.4093], ["C", 0.1667, 0.3333, 0.4093], ["C", 0.3333, 0.6667, 0.4093], ["C", 0.3333, 0.1667, 0.4093], ["C", 0.5, 0.5, 0.4093], ["C", 0.6667, 0.8333, 0.4093], ["C", 0.5, 1.0, 0.4093], ["C", 0.6667, 0.3333, 0.4093], ["C", 0.8333, 0.6667, 0.4093], ["C", 0.8333, 0.1667, 0.4093], ["Si", 1.0, 0.5, 0.369], ["Si", 0.1667, 0.8333, 0.369], ["Si", 0.0, 0.0, 0.369], ["Si", 0.1667, 0.3333, 0.369], ["Si", 0.3333, 0.6667, 0.369], ["Si", 0.3333, 0.1667, 0.369], ["Si", 0.5, 0.5, 0.369], ["Si", 0.6667, 0.8333, 0.369], ["Si", 0.5, 1.0, 0.369], ["Si", 0.6667, 0.3333, 0.369], ["Si", 0.8333, 0.6667, 0.369], ["Si", 0.8333, 0.1667, 0.369], ["C", 0.1667, 0.6667, 0.3555], ["C", 0.3333, 0.0, 0.3555], ["C", 0.1667, 0.1667, 0.3555], ["C", 0.3333, 0.5, 0.3555], ["C", 0.5, 0.8333, 0.3555], ["C", 0.5, 0.3333, 0.3555], ["C", 0.6667, 0.6667, 0.3555], ["C", 0.8333, 0.0, 0.3555], ["C", 0.6667, 0.1667, 0.3555], ["C", 0.8333, 0.5, 0.3555], ["C", 0.0, 0.8333, 0.3555], ["C", 0.0, 0.3333, 0.3555], ["H", 0.1667, 0.6667, 0.3328], ["H", 0.3333, 0.0, 0.3328], ["H", 0.1667, 0.1667, 0.3328], ["H", 0.3333, 0.5, 0.3328], ["H", 0.5, 0.8333, 0.3328], ["H", 0.5, 0.3333, 0.3328], ["H", 0.6667, 0.6667, 0.3328], ["H", 0.8333, 0.0, 0.3328], ["H", 0.6667, 0.1667, 0.3328], ["H", 0.8333, 0.5, 0.3328], ["H", 0.0, 0.8333, 0.3328], ["H", 0.0, 0.3333, 0.3328], ["Si", 0.9995, 0.5033, 0.0002], ["Si", 0.1638, 0.8322, 0.9995], ["Si", 0.9959, 0.0042, 0.0002], ["Si", 0.1721, 0.3359, 0.0002], ["Si", 0.3339, 0.6681, 0.0004], ["Si", 0.3289, 0.172, 0.9998], ["Si", 0.5013, 0.5071, 0.9991], ["Si", 0.6667, 0.8373, 0.0011], ["Si", 0.5022, 0.0062, 0.9993], ["Si", 0.6632, 0.3292, 0.9994], ["Si", 0.8347, 0.6676, 0.9999], ["Si", 0.8351, 0.1658, 0.0004], ["C", 0.1668, 0.6684, 0.0138], ["C", 0.3315, 0.0028, 0.0114], ["C", 0.1639, 0.1674, 0.0142], ["C", 0.3344, 0.502, 0.0141], ["C", 0.4994, 0.8381, 0.0135], ["C", 0.4993, 0.3364, 0.0125], ["C", 0.6693, 0.6699, 0.013], ["C", 0.832, 0.0011, 0.0147], ["C", 0.6692, 0.1678, 0.0136], ["C", 0.8298, 0.498, 0.0133], ["C", 0.9997, 0.8372, 0.013], ["C", 0.0027, 0.3363, 0.0119], ["Si", 0.1668, 0.667, 0.0536], ["Si", 0.3326, 0.0002, 0.0529], ["Si", 0.1663, 0.1667, 0.0539], ["Si", 0.3335, 0.5001, 0.0537], ["Si", 0.4999, 0.8346, 0.0535], ["Si", 0.5, 0.3343, 0.0531], ["Si", 0.6673, 0.6669, 0.0534], ["Si", 0.8329, 0.9999, 0.0542], ["Si", 0.6673, 0.1667, 0.0536], ["Si", 0.8322, 0.4993, 0.0534], ["Si", 1.0, 0.8342, 0.0533], ["Si", 0.0008, 0.3343, 0.0531], ["C", 0.1667, 0.5, 0.0669], ["C", 0.3333, 0.8333, 0.0669], ["C", 0.1667, 1.0, 0.0669], ["C", 0.3333, 0.3333, 0.0669], ["C", 0.5, 0.6667, 0.0669], ["C", 0.5, 0.1667, 0.0669], ["C", 0.6667, 0.5, 0.0669], ["C", 0.8333, 0.8333, 0.0669], ["C", 0.6667, 1.0, 0.0669], ["C", 0.8333, 0.3333, 0.0669], ["C", 0.0, 0.6667, 0.0669], ["C", 0.0, 0.1667, 0.0669], ["Si", 0.1667, 0.5, 0.1072], ["Si", 0.3333, 0.8333, 0.1072], ["Si", 0.1667, 1.0, 0.1072], ["Si", 0.3333, 0.3333, 0.1072], ["Si", 0.5, 0.6667, 0.1072], ["Si", 0.5, 0.1667, 0.1072], ["Si", 0.6667, 0.5, 0.1072], ["Si", 0.8333, 0.8333, 0.1072], ["Si", 0.6667, 1.0, 0.1072], ["Si", 0.8333, 0.3333, 0.1072], ["Si", 0.0, 0.6667, 0.1072], ["Si", 0.0, 0.1667, 0.1072], ["C", 0.1667, 0.6667, 0.1206], ["C", 0.3333, 0.0, 0.1206], ["C", 0.1667, 0.1667, 0.1206], ["C", 0.3333, 0.5, 0.1206], ["C", 0.5, 0.8333, 0.1206], ["C", 0.5, 0.3333, 0.1206], ["C", 0.6667, 0.6667, 0.1206], ["C", 0.8333, 0.0, 0.1206], ["C", 0.6667, 0.1667, 0.1206], ["C", 0.8333, 0.5, 0.1206], ["C", 0.0, 0.8333, 0.1206], ["C", 0.0, 0.3333, 0.1206], ["Si", 0.1667, 0.6667, 0.1608], ["Si", 0.3333, 0.0, 0.1608], ["Si", 0.1667, 0.1667, 0.1608], ["Si", 0.3333, 0.5, 0.1608], ["Si", 0.5, 0.8333, 0.1608], ["Si", 0.5, 0.3333, 0.1608], ["Si", 0.6667, 0.6667, 0.1608], ["Si", 0.8333, 0.0, 0.1608], ["Si", 0.6667, 0.1667, 0.1608], ["Si", 0.8333, 0.5, 0.1608], ["Si", 0.0, 0.8333, 0.1608], ["Si", 0.0, 0.3333, 0.1608], ["C", 1.0, 0.5, 0.1741], ["C", 0.1667, 0.8333, 0.1741], ["C", 0.0, 0.0, 0.1741], ["C", 0.1667, 0.3333, 0.1741], ["C", 0.3333, 0.6667, 0.1741], ["C", 0.3333, 0.1667, 0.1741], ["C", 0.5, 0.5, 0.1741], ["C", 0.6667, 0.8333, 0.1741], ["C", 0.5, 1.0, 0.1741], ["C", 0.6667, 0.3333, 0.1741], ["C", 0.8333, 0.6667, 0.1741], ["C", 0.8333, 0.1667, 0.1741], ["Si", 1.0, 0.5, 0.2144], ["Si", 0.1667, 0.8333, 0.2144], ["Si", 0.0, 0.0, 0.2144], ["Si", 0.1667, 0.3333, 0.2144], ["Si", 0.3333, 0.6667, 0.2144], ["Si", 0.3333, 0.1667, 0.2144], ["Si", 0.5, 0.5, 0.2144], ["Si", 0.6667, 0.8333, 0.2144], ["Si", 0.5, 1.0, 0.2144], ["Si", 0.6667, 0.3333, 0.2144], ["Si", 0.8333, 0.6667, 0.2144], ["Si", 0.8333, 0.1667, 0.2144], ["C", 0.1667, 0.6667, 0.2278], ["C", 0.3333, 0.0, 0.2278], ["C", 0.1667, 0.1667, 0.2278], ["C", 0.3333, 0.5, 0.2278], ["C", 0.5, 0.8333, 0.2278], ["C", 0.5, 0.3333, 0.2278], ["C", 0.6667, 0.6667, 0.2278], ["C", 0.8333, 0.0, 0.2278], ["C", 0.6667, 0.1667, 0.2278], ["C", 0.8333, 0.5, 0.2278], ["C", 0.0, 0.8333, 0.2278], ["C", 0.0, 0.3333, 0.2278], ["H", 0.1667, 0.6667, 0.2506], ["H", 0.3333, 0.0, 0.2506], ["H", 0.1667, 0.1667, 0.2506], ["H", 0.3333, 0.5, 0.2506], ["H", 0.5, 0.8333, 0.2506], ["H", 0.5, 0.3333, 0.2506], ["H", 0.6667, 0.6667, 0.2506], ["H", 0.8333, 0.0, 0.2506], ["H", 0.6667, 0.1667, 0.2506], ["H", 0.8333, 0.5, 0.2506], ["H", 0.0, 0.8333, 0.2506], ["H", 0.0, 0.3333, 0.2506], ["B", 0.2729, 0.278, 0.9516], ["B", 0.9132, 0.1951, 0.9038], ["O", 0.7909, 0.3783, 0.7221], ["O", 0.8635, 0.2647, 0.6844], ["O", 0.6361, 0.9723, 0.8508], ["O", 0.8887, 0.8398, 0.7436], ["O", 0.967, 0.45, 0.7712], ["O", 0.59, 0.108, 0.6602], ["O", 0.6125, 0.6788, 0.9135], ["O", 0.5748, 0.6882, 0.8623], ["B", 0.316, 0.0772, 0.8122], ["B", 0.4148, 0.101, 0.904], ["O", 0.2204, 0.4534, 0.902], ["B", 0.5578, 0.1665, 0.9507], ["O", 0.9449, 0.9202, 0.8021], ["O", 0.0779, 0.5818, 0.6978], ["B", 0.3534, 0.1809, 0.8565], ["O", 0.349, 0.6688, 0.9664], ["O", 0.6689, 0.3301, 0.6179], ["O", 0.3659, 0.5826, 0.8266], ["O", 0.3169, 0.7521, 0.8665], ["B", 0.5481, 0.6242, 0.8891], ["O", 0.8726, 0.004, 0.8429], ["O", 0.7033, 0.3866, 0.8067], ["O", 0.4512, 0.1842, 0.8019], ["O", 0.5071, 0.4252, 0.6631], ["O", 0.1997, 0.8315, 0.7085], ["B", 0.5251, 0.9849, 0.6443], ["O", 0.6319, 0.8214, 0.6174], ["O", 0.4957, 0.8536, 0.6547], ["O", 0.1386, 0.4831, 0.6594], ["B", 0.2664, 0.9473, 0.7261], ["O", 0.7107, 0.9142, 0.6914], ["O", 0.0436, 0.1322, 0.7621], ["Ti", 0.7806, 0.4021, 0.7602], ["O", 0.8695, 0.6661, 0.9653], ["O", 0.5262, 0.1731, 0.923], ["B", 0.7411, 0.774, 0.7401], ["O", 0.0426, 0.6562, 0.7426], ["O", 0.1491, 0.8296, 0.6158], ["O", 0.2142, 0.5865, 0.7538], ["O", 0.3259, 0.1632, 0.6201], ["B", 0.5831, 0.0159, 0.827], ["O", 0.9867, 0.2342, 0.7231], ["O", 0.3539, 0.4773, 0.7481], ["O", 0.1795, 0.7237, 0.6565], ["O", 0.5026, 0.5319, 0.9649], ["B", 0.7843, 0.0365, 0.8585], ["O", 0.51, 0.6461, 0.6554], ["O", 0.6632, 0.8141, 0.758], ["B", 0.1063, 0.6939, 0.716], ["O", 0.9655, 0.3402, 0.9074], ["O", 0.49, 0.9953, 0.6165], ["O", 0.1911, 0.3281, 0.9652], ["B", 0.8171, 0.3617, 0.6947], ["O", 0.2868, 0.0548, 0.8402], ["O", 0.6618, 0.8385, 0.9663], ["Ti", 0.5157, 0.6985, 0.9456], ["O", 0.9361, 0.1108, 0.9228], ["B", 0.6719, 0.4914, 0.7966], ["B", 0.6101, 0.2333, 0.8011], ["B", 0.5091, 0.5231, 0.6447], ["O", 0.4133, 0.187, 0.8821], ["O", 0.5083, 0.0347, 0.9646], ["B", 0.856, 0.9599, 0.8149], ["O", 0.6215, 0.2175, 0.7694], ["O", 0.7819, 0.4139, 0.6717], ["O", 0.6425, 0.2968, 0.9649], ["B", 0.9431, 0.1467, 0.7464], ["Ti", 0.0409, 0.964, 0.7672], ["O", 0.8308, 0.1297, 0.8803], ["B", 0.0762, 0.5609, 0.7565], ["Ti", 0.4487, 0.7636, 0.8435], ["O", 0.1595, 0.365, 0.6183], ["O", 0.4418, 0.78, 0.9183], ["O", 0.4589, 0.9006, 0.8169], ["O", 0.3622, 0.3014, 0.8438], ["O", 0.9453, 0.0964, 0.6802], ["O", 0.3974, 0.6747, 0.7172], ["B", 0.2993, 0.1119, 0.6476], ["B", 0.9301, 0.1961, 0.6964], ["O", 0.7221, 0.5361, 0.7694], ["O", 0.3645, 0.3831, 0.7037], ["B", 0.9219, 0.0959, 0.9516], ["B", 0.3154, 0.4072, 0.9048], ["B", 0.9979, 0.6642, 0.9625], ["O", 0.3672, 0.6789, 0.6173], ["O", 0.8231, 0.1865, 0.6191], ["B", 0.4984, 0.7533, 0.634], ["O", 0.0207, 0.4898, 0.6179], ["O", 0.3034, 0.1938, 0.6705], ["B", 0.8368, 0.9566, 0.6765], ["O", 0.7464, 0.9622, 0.7994], ["O", 0.5979, 0.5376, 0.8128], ["Ti", 0.7442, 0.2672, 0.6451], ["O", 0.3178, 0.1919, 0.9651], ["O", 0.4372, 0.4768, 0.8861], ["O", 0.3129, 0.9583, 0.906], ["O", 0.8484, 0.8558, 0.6599], ["B", 0.1331, 0.5997, 0.6707], ["O", 0.9976, 0.5347, 0.9658], ["O", 0.4154, 0.2945, 0.7464], ["O", 0.6646, 0.681, 0.7179], ["B", 0.3217, 0.5807, 0.7392], ["B", 0.3913, 0.331, 0.6793], ["Ti", 0.2883, 0.7748, 0.9047], ["B", 0.8874, 0.8495, 0.6323], ["B", 0.0975, 0.4636, 0.908], ["O", 0.2294, 0.0139, 0.7891], ["B", 0.1998, 0.8431, 0.6428], ["O", 0.3097, 0.3084, 0.9235], ["O", 0.5054, 0.503, 0.6166], ["O", 0.7991, 0.0685, 0.7531], ["Ti", 0.3961, 0.1311, 0.7606], ["Ti", 0.4628, 0.4993, 0.8404], ["O", 0.8388, 0.7163, 0.619], ["B", 0.7352, 0.948, 0.7703], ["O", 0.8488, 0.1544, 0.9657], ["O", 0.2654, 0.9749, 0.6556], ["O", 0.1172, 0.5987, 0.9113], ["O", 0.1964, 0.0124, 0.7385], ["B", 0.3781, 0.3843, 0.7325], ["O", 0.9829, 0.0246, 0.9656], ["O", 0.4081, 0.008, 0.7345], ["O", 0.129, 0.7946, 0.9649], ["B", 0.1099, 0.4473, 0.6314], ["O", 0.6493, 0.1548, 0.8196], ["O", 0.9781, 0.9775, 0.6183], ["Ti", 0.5588, 0.7305, 0.695]]}, "structure_after_r2scan": {"lattice_angstrom": [[9.228, 5.328, 0.0], [-9.228, 5.328, 0.0], [0.0, 0.0, 46.978]], "sites_fractional": [["Si", 0.0026, 0.4984, 0.5826], ["Si", 0.1649, 0.8317, 0.582], ["Si", 0.9939, 0.9942, 0.5839], ["Si", 0.1639, 0.3364, 0.583], ["Si", 0.3399, 0.6706, 0.583], ["Si", 0.3306, 0.1629, 0.5846], ["Si", 0.499, 0.4982, 0.5828], ["Si", 0.659, 0.8315, 0.5831], ["Si", 0.4983, 0.0002, 0.5817], ["Si", 0.6661, 0.3329, 0.5832], ["Si", 0.834, 0.672, 0.5833], ["Si", 0.8306, 0.1684, 0.584], ["C", 0.1688, 0.6661, 0.5702], ["C", 0.331, 0.9997, 0.5697], ["C", 0.1635, 0.1657, 0.5724], ["C", 0.3336, 0.4997, 0.5699], ["C", 0.4992, 0.8356, 0.5683], ["C", 0.4975, 0.3306, 0.5707], ["C", 0.6648, 0.666, 0.57], ["C", 0.83, 0.9995, 0.5712], ["C", 0.6657, 0.1674, 0.5695], ["C", 0.8349, 0.5028, 0.5714], ["C", 0.9999, 0.8337, 0.569], ["C", 0.9973, 0.3312, 0.569], ["Si", 0.1674, 0.6664, 0.5298], ["Si", 0.3329, 0.0002, 0.5296], ["Si", 0.1659, 0.1662, 0.5306], ["Si", 0.3334, 0.5001, 0.5298], ["Si", 0.4998, 0.8336, 0.5291], ["Si", 0.4993, 0.3321, 0.5301], ["Si", 0.6662, 0.6665, 0.5298], ["Si", 0.8325, 0.0, 0.5303], ["Si", 0.6668, 0.1668, 0.5296], ["Si", 0.8338, 0.5007, 0.5302], ["Si", 0.9998, 0.8334, 0.5294], ["Si", 0.9992, 0.3325, 0.5295], ["C", 0.1667, 0.5, 0.5165], ["C", 0.3333, 0.8333, 0.5165], ["C", 0.1667, 1.0, 0.5165], ["C", 0.3333, 0.3333, 0.5165], ["C", 0.5, 0.6667, 0.5165], ["C", 0.5, 0.1667, 0.5165], ["C", 0.6667, 0.5, 0.5165], ["C", 0.8333, 0.8333, 0.5165], ["C", 0.6667, 1.0, 0.5165], ["C", 0.8333, 0.3333, 0.5165], ["C", 0.0, 0.6667, 0.5165], ["C", 0.0, 0.1667, 0.5165], ["Si", 0.1667, 0.5, 0.4762], ["Si", 0.3333, 0.8333, 0.4762], ["Si", 0.1667, 1.0, 0.4762], ["Si", 0.3333, 0.3333, 0.4762], ["Si", 0.5, 0.6667, 0.4762], ["Si", 0.5, 0.1667, 0.4762], ["Si", 0.6667, 0.5, 0.4762], ["Si", 0.8333, 0.8333, 0.4762], ["Si", 0.6667, 1.0, 0.4762], ["Si", 0.8333, 0.3333, 0.4762], ["Si", 0.0, 0.6667, 0.4762], ["Si", 0.0, 0.1667, 0.4762], ["C", 0.1667, 0.6667, 0.4627], ["C", 0.3333, 0.0, 0.4627], ["C", 0.1667, 0.1667, 0.4627], ["C", 0.3333, 0.5, 0.4627], ["C", 0.5, 0.8333, 0.4627], ["C", 0.5, 0.3333, 0.4627], ["C", 0.6667, 0.6667, 0.4627], ["C", 0.8333, 0.0, 0.4627], ["C", 0.6667, 0.1667, 0.4627], ["C", 0.8333, 0.5, 0.4627], ["C", 0.0, 0.8333, 0.4627], ["C", 0.0, 0.3333, 0.4627], ["Si", 0.1667, 0.6667, 0.4225], ["Si", 0.3333, 0.0, 0.4225], ["Si", 0.1667, 0.1667, 0.4225], ["Si", 0.3333, 0.5, 0.4225], ["Si", 0.5, 0.8333, 0.4225], ["Si", 0.5, 0.3333, 0.4225], ["Si", 0.6667, 0.6667, 0.4225], ["Si", 0.8333, 0.0, 0.4225], ["Si", 0.6667, 0.1667, 0.4225], ["Si", 0.8333, 0.5, 0.4225], ["Si", 0.0, 0.8333, 0.4225], ["Si", 0.0, 0.3333, 0.4225], ["C", 1.0, 0.5, 0.4093], ["C", 0.1667, 0.8333, 0.4093], ["C", 0.0, 0.0, 0.4093], ["C", 0.1667, 0.3333, 0.4093], ["C", 0.3333, 0.6667, 0.4093], ["C", 0.3333, 0.1667, 0.4093], ["C", 0.5, 0.5, 0.4093], ["C", 0.6667, 0.8333, 0.4093], ["C", 0.5, 1.0, 0.4093], ["C", 0.6667, 0.3333, 0.4093], ["C", 0.8333, 0.6667, 0.4093], ["C", 0.8333, 0.1667, 0.4093], ["Si", 1.0, 0.5, 0.369], ["Si", 0.1667, 0.8333, 0.369], ["Si", 0.0, 0.0, 0.369], ["Si", 0.1667, 0.3333, 0.369], ["Si", 0.3333, 0.6667, 0.369], ["Si", 0.3333, 0.1667, 0.369], ["Si", 0.5, 0.5, 0.369], ["Si", 0.6667, 0.8333, 0.369], ["Si", 0.5, 1.0, 0.369], ["Si", 0.6667, 0.3333, 0.369], ["Si", 0.8333, 0.6667, 0.369], ["Si", 0.8333, 0.1667, 0.369], ["C", 0.1667, 0.6667, 0.3555], ["C", 0.3333, 0.0, 0.3555], ["C", 0.1667, 0.1667, 0.3555], ["C", 0.3333, 0.5, 0.3555], ["C", 0.5, 0.8333, 0.3555], ["C", 0.5, 0.3333, 0.3555], ["C", 0.6667, 0.6667, 0.3555], ["C", 0.8333, 0.0, 0.3555], ["C", 0.6667, 0.1667, 0.3555], ["C", 0.8333, 0.5, 0.3555], ["C", 0.0, 0.8333, 0.3555], ["C", 0.0, 0.3333, 0.3555], ["H", 0.1667, 0.6667, 0.3328], ["H", 0.3333, 0.0, 0.3328], ["H", 0.1667, 0.1667, 0.3328], ["H", 0.3333, 0.5, 0.3328], ["H", 0.5, 0.8333, 0.3328], ["H", 0.5, 0.3333, 0.3328], ["H", 0.6667, 0.6667, 0.3328], ["H", 0.8333, 0.0, 0.3328], ["H", 0.6667, 0.1667, 0.3328], ["H", 0.8333, 0.5, 0.3328], ["H", 0.0, 0.8333, 0.3328], ["H", 0.0, 0.3333, 0.3328], ["Si", 0.9999, 0.5017, 0.9999], ["Si", 0.1641, 0.8307, 0.9997], ["Si", 0.9962, 0.0012, 0.0008], ["Si", 0.1725, 0.3332, 0.0], ["Si", 0.3347, 0.6659, 0.0003], ["Si", 0.3293, 0.1687, 0.0004], ["Si", 0.5012, 0.5031, 0.9998], ["Si", 0.6668, 0.8343, 0.0013], ["Si", 0.5023, 0.0035, 0.9998], ["Si", 0.6631, 0.3267, 0.9995], ["Si", 0.8346, 0.6658, 0.0], ["Si", 0.8352, 0.1635, 0.0003], ["C", 0.1678, 0.6666, 0.0136], ["C", 0.3318, 0.0004, 0.0117], ["C", 0.1641, 0.1653, 0.0143], ["C", 0.334, 0.4996, 0.014], ["C", 0.4997, 0.8357, 0.0134], ["C", 0.4997, 0.3337, 0.0127], ["C", 0.6691, 0.6674, 0.0132], ["C", 0.8316, 0.9988, 0.0148], ["C", 0.6698, 0.1659, 0.0136], ["C", 0.8298, 0.4958, 0.0131], ["C", 0.9999, 0.8352, 0.0133], ["C", 0.003, 0.3347, 0.0114], ["Si", 0.1671, 0.6666, 0.0535], ["Si", 0.3324, 0.9995, 0.053], ["Si", 0.1662, 0.1664, 0.0539], ["Si", 0.3332, 0.4996, 0.0537], ["Si", 0.4999, 0.8342, 0.0535], ["Si", 0.5001, 0.3338, 0.0532], ["Si", 0.6675, 0.6665, 0.0535], ["Si", 0.8326, 0.9994, 0.0542], ["Si", 0.6676, 0.1663, 0.0536], ["Si", 0.832, 0.4987, 0.0533], ["Si", 0.9999, 0.8339, 0.0535], ["Si", 0.0009, 0.3341, 0.053], ["C", 0.1667, 0.5, 0.0669], ["C", 0.3333, 0.8333, 0.0669], ["C", 0.1667, 1.0, 0.0669], ["C", 0.3333, 0.3333, 0.0669], ["C", 0.5, 0.6667, 0.0669], ["C", 0.5, 0.1667, 0.0669], ["C", 0.6667, 0.5, 0.0669], ["C", 0.8333, 0.8333, 0.0669], ["C", 0.6667, 1.0, 0.0669], ["C", 0.8333, 0.3333, 0.0669], ["C", 0.0, 0.6667, 0.0669], ["C", 0.0, 0.1667, 0.0669], ["Si", 0.1667, 0.5, 0.1072], ["Si", 0.3333, 0.8333, 0.1072], ["Si", 0.1667, 1.0, 0.1072], ["Si", 0.3333, 0.3333, 0.1072], ["Si", 0.5, 0.6667, 0.1072], ["Si", 0.5, 0.1667, 0.1072], ["Si", 0.6667, 0.5, 0.1072], ["Si", 0.8333, 0.8333, 0.1072], ["Si", 0.6667, 1.0, 0.1072], ["Si", 0.8333, 0.3333, 0.1072], ["Si", 0.0, 0.6667, 0.1072], ["Si", 0.0, 0.1667, 0.1072], ["C", 0.1667, 0.6667, 0.1206], ["C", 0.3333, 0.0, 0.1206], ["C", 0.1667, 0.1667, 0.1206], ["C", 0.3333, 0.5, 0.1206], ["C", 0.5, 0.8333, 0.1206], ["C", 0.5, 0.3333, 0.1206], ["C", 0.6667, 0.6667, 0.1206], ["C", 0.8333, 0.0, 0.1206], ["C", 0.6667, 0.1667, 0.1206], ["C", 0.8333, 0.5, 0.1206], ["C", 0.0, 0.8333, 0.1206], ["C", 0.0, 0.3333, 0.1206], ["Si", 0.1667, 0.6667, 0.1608], ["Si", 0.3333, 0.0, 0.1608], ["Si", 0.1667, 0.1667, 0.1608], ["Si", 0.3333, 0.5, 0.1608], ["Si", 0.5, 0.8333, 0.1608], ["Si", 0.5, 0.3333, 0.1608], ["Si", 0.6667, 0.6667, 0.1608], ["Si", 0.8333, 0.0, 0.1608], ["Si", 0.6667, 0.1667, 0.1608], ["Si", 0.8333, 0.5, 0.1608], ["Si", 0.0, 0.8333, 0.1608], ["Si", 0.0, 0.3333, 0.1608], ["C", 1.0, 0.5, 0.1741], ["C", 0.1667, 0.8333, 0.1741], ["C", 0.0, 0.0, 0.1741], ["C", 0.1667, 0.3333, 0.1741], ["C", 0.3333, 0.6667, 0.1741], ["C", 0.3333, 0.1667, 0.1741], ["C", 0.5, 0.5, 0.1741], ["C", 0.6667, 0.8333, 0.1741], ["C", 0.5, 1.0, 0.1741], ["C", 0.6667, 0.3333, 0.1741], ["C", 0.8333, 0.6667, 0.1741], ["C", 0.8333, 0.1667, 0.1741], ["Si", 1.0, 0.5, 0.2144], ["Si", 0.1667, 0.8333, 0.2144], ["Si", 0.0, 0.0, 0.2144], ["Si", 0.1667, 0.3333, 0.2144], ["Si", 0.3333, 0.6667, 0.2144], ["Si", 0.3333, 0.1667, 0.2144], ["Si", 0.5, 0.5, 0.2144], ["Si", 0.6667, 0.8333, 0.2144], ["Si", 0.5, 1.0, 0.2144], ["Si", 0.6667, 0.3333, 0.2144], ["Si", 0.8333, 0.6667, 0.2144], ["Si", 0.8333, 0.1667, 0.2144], ["C", 0.1667, 0.6667, 0.2278], ["C", 0.3333, 0.0, 0.2278], ["C", 0.1667, 0.1667, 0.2278], ["C", 0.3333, 0.5, 0.2278], ["C", 0.5, 0.8333, 0.2278], ["C", 0.5, 0.3333, 0.2278], ["C", 0.6667, 0.6667, 0.2278], ["C", 0.8333, 0.0, 0.2278], ["C", 0.6667, 0.1667, 0.2278], ["C", 0.8333, 0.5, 0.2278], ["C", 0.0, 0.8333, 0.2278], ["C", 0.0, 0.3333, 0.2278], ["H", 0.1667, 0.6667, 0.2506], ["H", 0.3333, 0.0, 0.2506], ["H", 0.1667, 0.1667, 0.2506], ["H", 0.3333, 0.5, 0.2506], ["H", 0.5, 0.8333, 0.2506], ["H", 0.5, 0.3333, 0.2506], ["H", 0.6667, 0.6667, 0.2506], ["H", 0.8333, 0.0, 0.2506], ["H", 0.6667, 0.1667, 0.2506], ["H", 0.8333, 0.5, 0.2506], ["H", 0.0, 0.8333, 0.2506], ["H", 0.0, 0.3333, 0.2506], ["B", 0.2726, 0.2683, 0.9519], ["B", 0.9402, 0.1828, 0.9021], ["O", 0.8233, 0.3742, 0.7233], ["O", 0.8741, 0.2498, 0.685], ["O", 0.6966, 0.946, 0.8497], ["O", 0.9469, 0.8017, 0.7429], ["O", 0.0074, 0.4434, 0.7715], ["O", 0.5959, 0.1142, 0.6593], ["O", 0.6086, 0.6536, 0.9142], ["O", 0.5997, 0.6575, 0.8623], ["B", 0.3645, 0.0484, 0.8124], ["B", 0.4219, 0.0866, 0.9039], ["O", 0.2461, 0.4509, 0.8985], ["B", 0.5595, 0.1606, 0.9512], ["O", 0.0108, 0.9115, 0.7989], ["O", 0.1207, 0.5755, 0.7002], ["B", 0.367, 0.1556, 0.8551], ["O", 0.3535, 0.6652, 0.9661], ["O", 0.6739, 0.3331, 0.618], ["O", 0.4009, 0.5615, 0.8253], ["O", 0.358, 0.7435, 0.8633], ["B", 0.561, 0.5954, 0.8893], ["O", 0.9356, 0.986, 0.8408], ["O", 0.75, 0.3637, 0.8084], ["O", 0.506, 0.1508, 0.8044], ["O", 0.5426, 0.4693, 0.6679], ["O", 0.2809, 0.8205, 0.7085], ["B", 0.528, 0.99, 0.6433], ["O", 0.6329, 0.8195, 0.6173], ["O", 0.4992, 0.8614, 0.6536], ["O", 0.147, 0.4848, 0.6579], ["B", 0.3456, 0.937, 0.7257], ["O", 0.6984, 0.8501, 0.694], ["O", 0.0923, 0.0998, 0.7545], ["Ti", 0.8209, 0.386, 0.7615], ["O", 0.8688, 0.6654, 0.9655], ["O", 0.5296, 0.1638, 0.9231], ["B", 0.7963, 0.7297, 0.7409], ["O", 0.1385, 0.6657, 0.7465], ["O", 0.1531, 0.8265, 0.6162], ["O", 0.2481, 0.5236, 0.7571], ["O", 0.3257, 0.1561, 0.6195], ["B", 0.6477, 0.9949, 0.8263], ["O", 0.0051, 0.2069, 0.721], ["O", 0.4134, 0.4456, 0.7544], ["O", 0.1567, 0.7169, 0.659], ["O", 0.5025, 0.5227, 0.9654], ["B", 0.8468, 0.0196, 0.8561], ["O", 0.5076, 0.649, 0.6545], ["O", 0.7237, 0.7692, 0.7602], ["B", 0.179, 0.6901, 0.7183], ["O", 0.9915, 0.3276, 0.9061], ["O", 0.4917, 0.0037, 0.6159], ["O", 0.1936, 0.3227, 0.9649], ["B", 0.8358, 0.3509, 0.6953], ["O", 0.3196, 0.0291, 0.8395], ["O", 0.6623, 0.8303, 0.9663], ["Ti", 0.5176, 0.6869, 0.9463], ["O", 0.9277, 0.0903, 0.9231], ["B", 0.714, 0.4669, 0.7998], ["B", 0.6681, 0.2101, 0.803], ["B", 0.515, 0.5334, 0.6442], ["O", 0.4169, 0.1705, 0.8818], ["O", 0.5095, 0.0296, 0.965], ["B", 0.9179, 0.9426, 0.8128], ["O", 0.6797, 0.1936, 0.7715], ["O", 0.7995, 0.4075, 0.6733], ["O", 0.6412, 0.2921, 0.965], ["B", 0.9805, 0.1098, 0.7423], ["Ti", 0.1004, 0.9397, 0.7638], ["O", 0.9003, 0.1264, 0.8753], ["B", 0.1316, 0.5429, 0.7584], ["Ti", 0.4904, 0.7424, 0.8422], ["O", 0.1591, 0.3614, 0.6177], ["O", 0.4536, 0.7735, 0.9176], ["O", 0.5221, 0.886, 0.8153], ["O", 0.3693, 0.2703, 0.8411], ["O", 0.9185, 0.0566, 0.6801], ["O", 0.4379, 0.6262, 0.7211], ["B", 0.3215, 0.1122, 0.6468], ["B", 0.9296, 0.1693, 0.696], ["O", 0.7661, 0.52, 0.773], ["O", 0.425, 0.3644, 0.7088], ["B", 0.9186, 0.086, 0.9521], ["B", 0.3278, 0.3898, 0.9034], ["B", 0.9979, 0.6646, 0.9624], ["O", 0.366, 0.6814, 0.6174], ["O", 0.8268, 0.1851, 0.6188], ["B", 0.4991, 0.7575, 0.6343], ["O", 0.0201, 0.4867, 0.6175], ["O", 0.3672, 0.2106, 0.6689], ["B", 0.8211, 0.914, 0.6773], ["O", 0.8028, 0.9377, 0.7983], ["O", 0.6349, 0.5041, 0.8166], ["Ti", 0.7519, 0.2685, 0.644], ["O", 0.318, 0.1842, 0.9656], ["O", 0.4525, 0.447, 0.8854], ["O", 0.3247, 0.9424, 0.9045], ["O", 0.8415, 0.8234, 0.6595], ["B", 0.1427, 0.5966, 0.6712], ["O", 0.9983, 0.5352, 0.9654], ["O", 0.49, 0.2759, 0.7493], ["O", 0.7172, 0.6373, 0.7191], ["B", 0.3666, 0.536, 0.7438], ["B", 0.4435, 0.3385, 0.6813], ["Ti", 0.3071, 0.7631, 0.9007], ["B", 0.8837, 0.8311, 0.6316], ["B", 0.1195, 0.4543, 0.905], ["O", 0.2879, 0.9881, 0.7879], ["B", 0.1963, 0.8381, 0.6435], ["O", 0.3074, 0.2915, 0.9234], ["O", 0.5001, 0.4868, 0.6177], ["O", 0.8408, 0.0197, 0.7504], ["Ti", 0.4607, 0.1063, 0.7623], ["Ti", 0.4848, 0.4678, 0.8402], ["O", 0.8377, 0.7004, 0.6181], ["B", 0.7872, 0.9079, 0.7696], ["O", 0.8487, 0.1488, 0.9655], ["O", 0.2697, 0.9727, 0.6561], ["O", 0.135, 0.588, 0.9074], ["O", 0.2711, 0.9989, 0.7375], ["B", 0.4432, 0.3611, 0.7375], ["O", 0.9826, 0.0188, 0.9662], ["O", 0.4852, 0.9962, 0.7351], ["O", 0.1284, 0.7947, 0.9651], ["B", 0.112, 0.4462, 0.6302], ["O", 0.7162, 0.1365, 0.8206], ["O", 0.9696, 0.963, 0.6187], ["Ti", 0.5851, 0.6567, 0.6971]]}, "definitions": "The barrier for holes is the channel's valence edge less the insulator's, and that for electrons is the insulator's conduction edge less the channel's. By our own rule, the glass's valence edge passes over one filled level for every 20 anions, which in oxides usually puts it 0.2 to 0.7 eV under the highest, and with nitrogen can put it further. Its conduction edge passes over up to as many empty levels that are spread over fewer than ten atoms.", "run_times": ["r²SCAN and HSE06 on the channel's crystal (8 atoms): 8 s on 16 vCPUs (Intel Xeon).", "melt, quench and vibrations of the glass with PET-MAD, 6 runs (130 atoms): 1,421 to 1,975 s each on 4 vCPUs (Intel Xeon).", "r²SCAN relaxation of the glass in the DFT code, 6 runs (130 atoms): 247 to 1,695 s each on 16 vCPUs (AMD EPYC, Intel Xeon).", "levels of the glass in the DFT code, once with HSE06 and twice with dielectric-dependent PBE0, 6 runs (130 atoms): 277 to 676 s each on 16 vCPUs (AMD EPYC).", "melt and quench of the insulator on the channel with PET-MAD, 10 runs (297 atoms): 722 to 1,827 s each on 16 vCPUs (AMD EPYC, Intel Xeon).", "r²SCAN relaxation of the stack in the DFT code, 10 runs (393 atoms): 188 to 822 s each on 16 vCPUs (AMD EPYC, Intel Xeon)."]}